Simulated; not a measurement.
{"series": "Ni adatoms on faces of Ru", "what_changes": "the face", "about": "These values are gathered from the members' own records, and the series may have further members that aren't given here. A pair of members is compared in the methods that have both. The methods disagree on it if two put it in opposite orders, each by more than any stated margin, and it's otherwise too close to tell if one is within that margin. Signs are counted likewise. A percentage is null where the mean size is within the margin. Agreement between methods doesn't show that they're right.", "quantities": [{"quantity": "barrier for hopping, in the easiest direction, in eV", "methods_and_checks": ["Plane-wave PAW in the DFT code. Sites and paths were searched on a learned potential that was corrected to each member's first method, and were converged in every semilocal one, while any hybrid's values are single points. A barrier for hopping is the highest saddle on the lowest route that was found from the adatom's lowest site to a copy of it, less that site's energy. On flat faces, mostly of metals, r²SCAN+rVV10's barriers have a median error of 26% against 87 measurements, which misses our mark of 20%."], "members": [{"member": "Ru(0001)", "r²SCAN+rVV10": 0.257, "PBEsol": 0.272, "RPBE": 0.233}, {"member": "Ru(10-10)", "note": "Its own record lists a doubt.", "PBEsol": 0.376, "r²SCAN+rVV10": 0.399, "RPBE": 0.33}], "agreement": {"margin": 0.02, "all methods": {"on_each_member's_sign": {"agree": 2, "disagree": 0}, "on_each_pair's_order": {"agree": 1, "disagree": 0}}, "PBEsol against r²SCAN+rVV10": {"on_each_member's_sign": {"agree": 2, "disagree": 0}, "on_each_pair's_order": {"agree": 1, "disagree": 0}, "mean_difference": -0.004, "mean_absolute_difference_as_percent_of_the_mean_size": 5.8, "mean_absolute_difference_in_changes_between_members_as_percent_of_their_mean_size": 26.8}, "RPBE against r²SCAN+rVV10": {"on_each_member's_sign": {"agree": 2, "disagree": 0}, "on_each_pair's_order": {"agree": 1, "disagree": 0}, "mean_difference": -0.0465, "mean_absolute_difference_as_percent_of_the_mean_size": 14.2, "mean_absolute_difference_in_changes_between_members_as_percent_of_their_mean_size": 31.7}}}, {"quantity": "adsorption energy, in eV", "methods_and_checks": ["Plane-wave PAW in the DFT code. Sites and paths were searched on a learned potential that was corrected to each member's first method, and were converged in every semilocal one, while any hybrid's values are single points. An adsorption energy is from the clean slab and the free atom, and is negative where the atom binds. Against 26 measured adsorption energies of metal atoms, nearly all on metals, r²SCAN+rVV10's median error is 26% (0.53 eV; always guessing the measured median gives 15%), and it binds too strongly in 21. That misses our mark of 10%."], "members": [{"member": "Ru(0001)", "r²SCAN+rVV10": -4.045, "PBEsol": -4.734, "RPBE": -3.601}, {"member": "Ru(10-10)", "note": "Its own record lists a doubt.", "PBEsol": -5.214, "r²SCAN+rVV10": -4.503, "RPBE": -4.001}], "agreement": {"margin": 0.02, "all methods": {"on_each_member's_sign": {"agree": 2, "disagree": 0}, "on_each_pair's_order": {"agree": 1, "disagree": 0}}, "PBEsol against r²SCAN+rVV10": {"on_each_member's_sign": {"agree": 2, "disagree": 0}, "on_each_pair's_order": {"agree": 1, "disagree": 0}, "mean_difference": -0.7, "mean_absolute_difference_as_percent_of_the_mean_size": 16.4, "mean_absolute_difference_in_changes_between_members_as_percent_of_their_mean_size": 4.8}, "RPBE against r²SCAN+rVV10": {"on_each_member's_sign": {"agree": 2, "disagree": 0}, "on_each_pair's_order": {"agree": 1, "disagree": 0}, "mean_difference": 0.473, "mean_absolute_difference_as_percent_of_the_mean_size": 11.1, "mean_absolute_difference_in_changes_between_members_as_percent_of_their_mean_size": 12.7}}}]}